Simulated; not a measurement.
{"formula": "In3Cr2Cl9", "space_group": "P6_3/mmc", "property": "relaxed structure and formation energy", "method": {"name": "r²SCAN+U+rVV10 (U = 1 eV on Cr)", "program": "dft", "known_error": "On oxides and halides with a U in our tests, it missed measured formation enthalpies by 0.03 eV per atom and volumes by 2% on average. Its competing phases and elements may have used any of our builds. Put on one zero, their energies agreed within 0.13 meV per atom in nine of ten, but about one magnetic run in fifty ended in another state."}, "notes": ["The hull is built from a list of measured and predicted phases of these elements, in the same method. Most of those were relaxed by a learned potential and then loosely by DFT, which in a few left the potential's cell as it was.", "The energies of the metals with a U, and of O₂, F₂ and Cl₂, each have a shift that is fitted to measured formation enthalpies.", "A label such as In1 counts that element's sites, in the structure's order.", "The formation energy is relative to fcc In, Cr's fitted energy and Cl₂'s fitted energy.", "Our list of phases has no other structure of this formula, so none was compared.", "Its gap is called direct or indirect in the zone of the magnetic cell, which is twice as large as the crystal's primitive cell and folds its bands.", "In our tests on five chlorides and bromides, the gap in r²SCAN with a U was up to 1.5 eV too narrow.", "r²SCAN+U+rVV10 can choose the wrong magnetic order, or give one to a crystal that really has none."], "caution": "Some of these results are doubtful; see the notes after them.", "structure": {"cell": {"a": 6.851, "c": 17.115}, "sites": [["In", "2b", 0, 0, 0.25], ["In", "4f", "1/3", "2/3", 0.0598], ["Cr", "4f", "1/3", "2/3", 0.6604], ["Cl", "6h", 0.5097, 0.0194, 0.25], ["Cl", "12k", 0.1725, 0.345, 0.5864]], "relaxed_in": "r²SCAN+U+rVV10 (U = 1 eV on Cr)", "before_relaxation": {"source": "a calculated one from the Alexandria database", "space_group": "P6_3/mmc", "cell": {"a": 7.051, "c": 17.716}, "sites": [["In", "2b", 0, 0, 0.25], ["In", "4f", "1/3", "2/3", 0.0513], ["Cr", "4f", "1/3", "2/3", 0.6618], ["Cl", "6h", 0.5154, 0.0308, 0.25], ["Cl", "12k", 0.1764, 0.3528, 0.5901]]}}, "values": {"formation_energy_eV_per_atom": -1.234, "energy_above_hull_meV_per_atom": 14, "band_gap_eV": 1.9, "gap_is_direct": true, "least_direct_gap_eV": 1.9, "density_g_per_cm3": 3.66, "volume_Å3_per_atom": 24.84, "magnetic_order": "antiferromagnetic", "kind_of_order_is_decided_in_this_method": true, "net_moment_μB_per_formula_unit": 0.0, "dimensions_of_bonding": 3, "is_polar": false, "nearest_neighbours_Å": {"Cr–Cl": 2.29, "In–Cl": 3.15}, "neighbours": {"In1": "12 Cl (6 at 3.43 and 6 at 3.47 Å) [InCl₁₂ anticuboctahedron]", "In2": "9 Cl (3 at 3.15 and 6 at 3.46 Å) [3 more Cl at 3.87 Å]", "Cr": "6 Cl (3 at 2.29 and 3 at 2.41 Å) [CrCl₆ octahedron, angles 84 to 92°]", "Cl1": "2 Cr at 2.41 Å (79° apart) and 2 In at 3.43 Å", "Cl2": "1 Cr at 2.29 Å and 4 In (1 at 3.15, 2 at 3.46 and 1 at 3.47 Å)"}, "shortest_distances_of_other_pairs_Å": {"Cr–Cr": 3.07, "In–Cr": 3.77}, "lowest_mixture_of_other_formulas": [{"formula": "CrCl2", "space_group": "Pnnm", "share_of_atoms": 0.429, "formation_energy_eV_per_atom": -1.346, "structure_is_from": "the Materials Project"}, {"formula": "In7Cl9", "space_group": "Pa-3", "share_of_atoms": 0.381, "formation_energy_eV_per_atom": -1.074, "structure_is_from": "the Materials Project"}, {"formula": "InCl3", "space_group": "C2/m", "share_of_atoms": 0.191, "formation_energy_eV_per_atom": -1.377, "structure_is_by_analogy": true}], "energy_above_that_mixture_meV_per_atom": 14}, "notes_on_the_results": {"notes": ["A learned potential took the relaxation's first steps, and DFT finished it. Its relaxation looked for no distortion of lower symmetry, except any that an order of spins or orbitals brings. A separate calculation of its harmonic phonons, in the same method, gave an imaginary mode. That may mean that the crystal would distort at 0 K, but in a metal or a magnet it can also be only an error of that calculation. These values are for the structure as given.", "Through its 12 Cl, In1 shares faces with 6 Cr, edges with 6 In, and corners with 12 In. Through its 9 Cl, In2 shares faces with 3 In and 1 Cr, edges with 3 In and 3 Cr, and corners with 9 In. Through its 6 Cl, Cr shares faces with 4 In and 1 Cr, and edges with 3 In.", "Occupations of the d shells' natural orbitals, out of 1 for each spin, with U = 1 eV on Cr: Cr, majority 0.99 × 3, 0.38, 0.37 and minority 0.26 × 2, 0.09 × 3."]}, "run_times": {"relaxation_and_ground_state": ["The learned potential PET-OMat, first guess at the structure, which DFT may not use (28 atoms): 7 s on 4 vCPUs (Intel Xeon).", "r²SCAN+U+rVV10 single point, 10 runs (spin-polarised): from 14 s (28 atoms, 32 k-points, light settings) to 56 s (56 atoms, 16 k-points, light settings) on 16 vCPUs (Intel Xeon), summing to 4.9 min.", "r²SCAN+U+rVV10 single point (28 atoms, 32 k-points, light settings): 40 s on 4 vCPUs (Intel Xeon).", "r²SCAN+U+rVV10 relaxation, 6 runs (spin-polarised): from 25 s (28 atoms, 108 k-points, 2 steps) to 99 s (28 atoms, 32 k-points, 10 steps) on 16 vCPUs, summing to 5.5 min.", "r²SCAN+U+rVV10 single point with band energies, 4 runs (56 atoms, 54 k-points, spin-polarised): from 32 s (bands at 6 k-points) to 2.5 min (bands at 16 k-points) on 16 vCPUs, summing to 7.0 min.", "Together these used 4.7 vCPU-hours."]}}